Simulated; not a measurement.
{"formula": "AcH2F", "space_group": "P6_3/mmc", "property": "band gap", "method": {"name": "HSE06, without phonons or spin–orbit coupling, but for the values that name the coupling", "program": "dft", "known_error": "In our tests on 150 semiconductors to which it gave 1 to 4 eV, HSE06 missed the measured gap by 0.3 eV on average, and was up to about 1 eV too narrow in ionic ones."}, "notes": ["The change that spin–orbit coupling makes to the gap is from HSE06 made self-consistent with it."], "values": {"band_gap_eV": 3.31, "gap_type": "indirect", "valence_top_at": "Γ", "conduction_bottom_at": "K", "least_direct_gap_eV": 3.82, "least_direct_gap_at": "Γ", "band_gap_with_spin_orbit_eV": 3.32, "least_direct_gap_with_spin_orbit_eV": 3.81}, "structure": {"cell": {"a": 4.279, "c": 7.492}, "sites": [["Ac", "2c", "1/3", "2/3", 0.25], ["H", "4f", "1/3", "2/3", 0.5894], ["F", "2b", 0, 0, 0.25]], "relaxed_in": "r²SCAN", "starting_structure": "a calculated one from the Alexandria database"}, "ground_state": {"method": "r²SCAN", "program": "dft", "energy_above_hull_meV_per_atom": 35, "band_gap_eV": 2.83, "band_gap_with_spin_orbit_eV": 2.83, "magnetic_order": "none"}, "run_times": {"this_property": ["HSE06 single point with band energies, 2 runs (8 atoms, bands at 1 k-point): 5 s (48 k-points) and 9 s (81 k-points) on 16 vCPUs (Intel Xeon).", "HSE06+SOC single point with band energies (8 atoms, 48 k-points, bands at 1 k-point): 2.9 min on 32 vCPUs (Intel Xeon).", "Together these used 98 vCPU-minutes."]}}